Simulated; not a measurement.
{"formula": "NH4Br", "space_group": "P-43m", "property": "effective masses", "method": {"name": "r²SCAN+rVV10 without spin–orbit coupling or phonons, as the bare bands' conductivity masses, averaged over each edge's carriers at 300 K", "program": "The DFT code and BoltzTraP2 26.3.1", "known_error": "We have no test on crystals of molecules, whose masses depend strongly on the functional, and whose real carriers often hop as small polarons."}, "notes": ["The distance to the next band is the least at one k-point, among the states within 0.1 eV of the edge.", "The remaining notes are on the crystal's structure and ground state.", "In a crystal of molecules, the gap in r²SCAN+rVV10 was typically 35 to 45% narrower than by G₀W₀ in our tests."], "caution": "Some of these results are doubtful; see the notes after them.", "values": {"electron_mass_mₑ": 0.34, "electron_density_of_states_mass_mₑ": 0.33, "effective_density_of_conduction_states_at_300_K_per_cm3": 4.8e+18, "conduction_bottom_at": "Γ", "distance_to_the_next_conduction_band_eV": 2.57, "hole_mass_mₑ": 1.5, "hole_density_of_states_mass_mₑ": 5.9, "effective_density_of_valence_states_at_300_K_per_cm3": 3.6e+20, "valence_top_at": "M", "distance_to_the_next_valence_band_eV": 0.0}, "structure": {"cell": {"a": 3.985}, "sites": [["N", "1a", 0, 0, 0], ["H", "4e", 0.1496, 0.1496, 0.1496], ["Br", "1b", 0.5, 0.5, 0.5]], "relaxed_in": "r²SCAN+rVV10", "starting_structure": "a measured one, of the deuterated compound, from the Crystallography Open Database"}, "ground_state": {"method": "r²SCAN+rVV10", "program": "dft", "energy_above_hull_meV_per_atom": 0, "magnetic_order": "none"}, "notes_on_the_results": {"notes": ["With spin–orbit coupling the valence top is at Γ, so the holes' masses may differ from these."]}, "run_times": {"this_property": ["r²SCAN+rVV10 single point with band energies, 6 runs (6 atoms, 128 k-points): from 4 s (bands at 22 k-points) to 10 s (bands at 320 k-points) on 4 vCPUs (AMD EPYC), summing to 40 s.", "BoltzTraP2, band interpolation and Boltzmann transport (6 atoms, 4 bands, 455 irreducible k-points): 29 s on 4 vCPUs (AMD EPYC).", "Together these used 4.6 vCPU-minutes."]}}